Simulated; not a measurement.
{"material": "Hf0.75Zr0.25O2, stress-free", "series": ["Fluorite oxides, in a cell of 32 formula units, stress-free: the host changes"], "method": "Plane-wave PAW DFT in our DFT code, with static nuclei, in a neutral periodic cell of 32 formula units, Hf24Zr8O64. Structures were searched with the learned potential PET-MAD, which also proposed the steps, and relaxed on r²SCAN+rVV10's forces at the k-point (¼, ¼, ¼). Values in r²SCAN, PBEsol and LDA are each relaxed again in that functional, on its own lattice, and HSE06's are single points on the r²SCAN+rVV10 structures. Energies, gaps and charges are taken on four k-points that include Γ, after a search for lower electronic states, which also tries spin in the main method, and in the others if the gap is narrow. A gap is between the last filled and the first empty level there, a defect's included. The smooth cutoff is centred at 570 eV, or 510 eV in HSE06. The cell's edges are free and its angles held. The polar phase's long axis is a, its polar and spacer layers alternate along b, and its polar axis is c. Space groups are those of the pure oxides. The starting state was tested for a plateau by relaxing its atoms further, towards 0.001 eV/Å, and then its cell if they moved, and any fall of over 0.5 meV per formula unit was kept. The reversed states and any minimum on a route weren't tested so. The cations are in one fixed quasi-random arrangement. Coordinations are Hoppe's effective ones, with their weighted bond lengths. Uniform reversal is a climbing elastic band on which the rows of anions along c are held in step, as is the ions' net shift along a and b. The atoms are otherwise free. A barrier is its top over the starting state. That top wasn't tested for a second unstable direction, so a lower way may lie beside it. The polarisation is half the charge that a reversal moves along c, by Berry phases. Those phases, and the images' and the reversed state's energies, are at (¼, ¼, ¼). The steepest slope is the field along c at which the band's own path would run downhill throughout. Nothing is relaxed in a field, so it only estimates the intrinsic coercive field. Real films switch by nuclei and moving walls, at lower fields. The free path holds no atoms, and its barrier depends on the cell's size. It was searched with PET-MAD, on which its way between the saddles rests. The other methods have only the saddle that is highest in the main one.", "known_errors": ["The checks against measurements give mean differences, for r²SCAN+rVV10 unless another method is named. Our marks were set beforehand. A value's is in brackets, and changes between compositions or stresses have to be within 50% of their size, with 80% going the right way.", "The polarisation by the tetragonal route, against spontaneous ones inferred from Y-doped HfO2 films: 12% off on 3 values (mark 20%). This met our marks.", "That polarisation, against √3 times the remanent one of (111) HfO2 films with Ce, Y or Zr: 2.1 times as large on 5 values (mark 20%); the changes are 46% off; 2 of 2 go the right way. This missed our marks. A remanent value counts only the part of a film that is polar and switches.", "The steepest slope of a uniform reversal's energy against its polarisation, on the route where it's least, against the coercive fields along c of (111) HfO2 films with Ce, Y or Zr: 7.7 times as large on 5 values (mark 50%). This missed our marks. Films switch by nuclei and moving walls.", "Barriers have no measured values. Other dopants weren't checked, nor the effects of vacancies or strain.", "VASP's r²SCAN+rVV10 differs by 4% on 22 barriers (of 74 meV per formula unit on average).", "In undoped crystals, on 24 barriers (of 106 meV per formula unit on average), the differences from the RPA are 5% for r²SCAN+rVV10, 7% for r²SCAN, 5% for PBEsol, 9% for LDA and 12% for HSE06.", "The free path is searched twice, the second time harder, and the lower sound one is kept. ", "Our DFT code warns that the Berry phases' mesh is coarse, but 2×2×4 k-points changed 15 polarisations by 0.3% at most.", "Another quasi-random arrangement of the dopants changed 48 uniform barriers by 11% on average, and 37 meV per formula unit at most."], "starting_state": {"r²SCAN+rVV10": {"a_b_c_A": [5.241, 5.029, 5.053], "volume_per_cation_site_A3": 33.3, "by_element": {"Hf": {"coordination": 6.8, "bond_A": 2.133, "bader_charge_e": 2.73}, "Zr": {"coordination": 6.8, "bond_A": 2.144, "bader_charge_e": 2.69}, "O": {"coordination": 3.4, "bond_A": 2.134, "bader_charge_e": -1.36}}, "mean_anion_shifts_from_fluorite_A": {"tetragonal_along_a": 0.352, "polar_along_c": 0.287, "antipolar_along_c": 0.284}}, "gap_eV": {"r²SCAN+rVV10": 4.68, "HSE06": 5.82}}, "uniform_reversal": {"by the tetragonal structure": {"motion": "The threefold oxygens go back through their fluorite sites, and the same layers end polar.", "barrier_meV_per_formula_unit": {"r²SCAN+rVV10": 73.4, "r²SCAN": 72.5, "PBEsol": 69.1, "LDA": 67.3, "HSE06": 69.7}, "polarisation_uC_per_cm2": {"r²SCAN+rVV10": 53.8, "r²SCAN": 52.1, "PBEsol": 54.4, "LDA": 56.7}, "steepest_slope_as_a_field_there_and_back_MV_per_cm": {"r²SCAN+rVV10": [17.3, 17.1], "r²SCAN": [17.0, 16.7], "PBEsol": [16.4, 16.1], "LDA": [17.0, 17.1]}, "reversed_state's_energy_meV_per_formula_unit": {"r²SCAN+rVV10": 0.0, "r²SCAN": 0.0, "PBEsol": 0.0, "LDA": 0.0}, "r²SCAN+rVV10": {"tetragonal_minimum": "yes", "anions'_mean_travel_against_the_cations_A": 0.573, "effective_charge_of_an_anion_over_that_travel_e": -1.95, "images": {"charge_switched_uC_per_cm2": [0.0, 7.1, 14.0, 21.1, 28.7, 34.9, 54.0, 72.9, 79.2, 86.5, 93.6, 100.6, 107.6], "energy_meV_per_formula_unit": [0.0, 9.3, 31.2, 55.4, 70.7, 73.4, 67.4, 73.3, 70.5, 55.6, 31.3, 9.3, 0.0], "largest_force_left_eV_per_A": 0.04}}, "top": {"r²SCAN+rVV10": {"a_b_c_A": [5.204, 5.059, 5.063], "volume_per_cation_site_A3": 33.32, "by_element": {"Hf": {"coordination": 6.4, "bond_A": 2.127, "bader_charge_e": 2.74}, "Zr": {"coordination": 6.4, "bond_A": 2.142, "bader_charge_e": 2.7}, "O": {"coordination": 3.2, "bond_A": 2.13, "bader_charge_e": -1.36}}, "mean_anion_shifts_from_fluorite_A": {"tetragonal_along_a": 0.289, "polar_along_c": 0.092, "antipolar_along_c": 0.056}}, "gap_eV": {"r²SCAN+rVV10": 4.99, "HSE06": 6.16}}}, "with the layers changing roles": {"motion": "The spacer layers turn polar as the polar ones turn into spacers. Halfway is the Pbcn structure, or the tetragonal one where the antipolar shift vanishes.", "barrier_meV_per_formula_unit": {"r²SCAN+rVV10": 94.6, "r²SCAN": 66.9, "PBEsol": 93.0, "LDA": 138.9, "HSE06": 52.9}, "HSE06_along_the_band": {"about": "The r²SCAN+rVV10 top is image 4, where the start is 0. HSE06 was run on each inner image whose r²SCAN+rVV10 energy over the start is positive and exceeds 80% of HSE06's at that top, and its highest counts as its top. Its own path wasn't relaxed.", "energy_by_image_meV_per_formula_unit": {"2": 36.1, "3": 52.9, "4": 49.2, "5": 25.5, "6": 7.1, "7": 25.3, "8": 49.2, "9": 52.9, "10": 36.4}}, "another_way": "In r²SCAN+rVV10 this band keeps an antipolar shift halfway, as the Pbcn structure does. A second band to the same state, begun by the tetragonal structure, has a barrier of 73.4 meV per formula unit. So this route's other values aren't for the lowest way to that state.", "polarisation_uC_per_cm2": {"r²SCAN+rVV10": 53.8, "r²SCAN": 52.1, "PBEsol": 54.4, "LDA": 56.7}, "steepest_slope_as_a_field_there_and_back_MV_per_cm": {"r²SCAN+rVV10": [17.4, 17.3], "r²SCAN": [15.0, 15.1], "PBEsol": [16.9, 16.8], "LDA": [22.2, 22.2]}, "reversed_state's_energy_meV_per_formula_unit": {"r²SCAN+rVV10": 0.0, "r²SCAN": 0.0, "PBEsol": 0.0, "LDA": 0.0}, "antipolar_shift_near_halfway_A": {"r²SCAN+rVV10": 0.39, "r²SCAN": 0.4, "PBEsol": 0.39, "LDA": 0.38}, "r²SCAN+rVV10": {"anions'_mean_travel_against_the_cations_A": 0.573, "effective_charge_of_an_anion_over_that_travel_e": -1.95, "images": {"charge_switched_uC_per_cm2": [0.0, 10.7, 22.2, 32.3, 40.2, 48.8, 53.8, 58.8, 67.5, 75.3, 85.4, 97.0, 107.6], "energy_meV_per_formula_unit": [0.0, 16.9, 56.8, 86.5, 94.8, 85.6, 77.6, 85.5, 94.8, 86.6, 57.1, 17.0, 0.0], "largest_force_left_eV_per_A": 0.04}}, "top": {"r²SCAN+rVV10": {"a_b_c_A": [5.523, 5.006, 5.13], "volume_per_cation_site_A3": 35.45, "by_element": {"Hf": {"coordination": 5.8, "bond_A": 2.084, "bader_charge_e": 2.74}, "Zr": {"coordination": 5.8, "bond_A": 2.1, "bader_charge_e": 2.7}, "O": {"coordination": 2.9, "bond_A": 2.088, "bader_charge_e": -1.36}}, "mean_anion_shifts_from_fluorite_A": {"tetragonal_along_a": 0.485, "polar_along_c": 0.083, "antipolar_along_c": 0.311}}, "gap_eV": {"r²SCAN+rVV10": 5.28, "HSE06": 6.45}}}, "across the cation planes": {"motion": "The threefold oxygens go on through a plane of cations, by the Pbcm structure. That moves charge the opposite way to the other two routes.", "barrier_meV_per_formula_unit": {"r²SCAN+rVV10": 157.8, "r²SCAN": 171.6, "PBEsol": 161.3, "LDA": 157.1, "HSE06": 190.7}, "polarisation_uC_per_cm2": {"r²SCAN+rVV10": 67.8, "r²SCAN": 68.9, "PBEsol": 67.3, "LDA": 67.1}, "steepest_slope_as_a_field_there_and_back_MV_per_cm": {"r²SCAN+rVV10": [16.5, 16.5], "r²SCAN": [17.3, 17.3], "PBEsol": [16.9, 17.1], "LDA": [17.2, 17.2]}, "reversed_state's_energy_meV_per_formula_unit": {"r²SCAN+rVV10": 0.0, "r²SCAN": 0.0, "PBEsol": 0.0, "LDA": 0.0}, "r²SCAN+rVV10": {"anions'_mean_travel_against_the_cations_A": 0.691, "effective_charge_of_an_anion_over_that_travel_e": -2.04, "images": {"charge_switched_uC_per_cm2": [0.0, 8.3, 19.6, 34.5, 50.9, 67.7, 84.6, 101.0, 115.9, 127.2, 135.5], "energy_meV_per_formula_unit": [0.0, 10.1, 43.0, 93.9, 139.6, 157.6, 139.5, 93.6, 42.8, 10.0, 0.0], "largest_force_left_eV_per_A": 0.03}}, "top": {"r²SCAN+rVV10": {"a_b_c_A": [5.272, 4.985, 4.94], "volume_per_cation_site_A3": 32.45, "by_element": {"Hf": {"coordination": 6.1, "bond_A": 2.112, "bader_charge_e": 2.72}, "Zr": {"coordination": 6.1, "bond_A": 2.127, "bader_charge_e": 2.68}, "O": {"coordination": 3.0, "bond_A": 2.102, "bader_charge_e": -1.35}}, "mean_anion_shifts_from_fluorite_A": {"tetragonal_along_a": 0.37, "polar_along_c": 0.617, "antipolar_along_c": 0.617}}, "gap_eV": {"r²SCAN+rVV10": 4.79, "HSE06": 5.81}}}}, "easiest_uniform_route": {"r²SCAN+rVV10": "by the tetragonal structure or with the layers changing roles (within 2 meV)", "r²SCAN": "with the layers changing roles", "note": "r²SCAN+rVV10 counts the second band with the layers changing roles. The other methods have only the first bands."}, "lowest_free_path_found": {"search": "PET-MAD relaxed 14 paths, towards 3 reversed states. The one that was kept, by its r²SCAN+rVV10 top, began as the route across the cation planes, taken by single rows of oxygen. It has 5 high summits in PET-MAD, of which r²SCAN+rVV10 refined 2. No path began from the second, lower band with the layers changing roles, which might have led to a lower one.", "barrier_meV_per_formula_unit": {"r²SCAN+rVV10": 58.7, "r²SCAN": 63.3, "PBEsol": 58.1, "LDA": 57.7}, "PET-MAD": {"deepest_well_on_the_way_under_both_polar_states_meV_per_formula_unit": 14}, "r²SCAN+rVV10": {"barrier_eV_per_cell": 1.88, "barrier_over_the_lowest_uniform_one": 0.8, "rows_of_oxygen_at_the_top": {"under a fifth of the way": 5, "on their way": 3, "over four fifths of the way": 0}}, "top": {"r²SCAN+rVV10": {"a_b_c_A": [5.235, 5.001, 5.044], "volume_per_cation_site_A3": 33.02, "by_element": {"Hf": {"coordination": 6.7, "bond_A": 2.13, "bader_charge_e": 2.73}, "Zr": {"coordination": 6.7, "bond_A": 2.143, "bader_charge_e": 2.69}, "O": {"coordination": 3.4, "bond_A": 2.129, "bader_charge_e": -1.36}}, "mean_anion_shifts_from_fluorite_A": {"tetragonal_along_a": 0.353, "polar_along_c": 0.452, "antipolar_along_c": 0.454}}, "gap_eV": {"r²SCAN+rVV10": 4.76, "HSE06": 5.88}}}, "r²SCAN+rVV10_structure_at_the_top_by_the_tetragonal_structure": {"cell_A": [[10.408, 0.0, 0.0], [0.0, 10.118, 0.0], [0.0, 0.0, 10.126]], "fractional_positions": {"Hf": "0.0045 0.0017 0.0134; 0.0031 0.0012 0.5130; 0.9959 0.2481 0.7626; 0.0042 0.5028 0.5128; 0.9957 0.7484 0.2630; 0.2451 0.0023 0.7628; 0.2545 0.2472 0.0124; 0.2538 0.2487 0.5135; 0.2447 0.5016 0.7630; 0.2541 0.7485 0.5132; 0.5055 0.0024 0.0117; 0.4953 0.2485 0.2623; 0.4953 0.2493 0.7625; 0.5051 0.5020 0.0119; 0.5036 0.5027 0.5126; 0.4963 0.7486 0.2622; 0.4950 0.7485 0.7627; 0.7453 0.0019 0.2623; 0.7455 0.0027 0.7622; 0.7543 0.2484 0.0117; 0.7542 0.2484 0.5128; 0.7448 0.5028 0.7617; 0.7547 0.7489 0.0126; 0.7543 0.7490 0.5124", "Zr": "0.9959 0.2481 0.2641; 0.0031 0.4999 0.0139; 0.9961 0.7486 0.7637; 0.2469 0.0006 0.2638; 0.2476 0.5002 0.2641; 0.2537 0.7478 0.0136; 0.5037 0.0019 0.5132; 0.7455 0.5015 0.2634", "O": "0.1491 0.1290 0.1397; 0.1013 0.1303 0.3924; 0.1485 0.1325 0.6418; 0.1011 0.1296 0.8904; 0.0944 0.3822 0.1522; 0.1548 0.3838 0.4040; 0.0916 0.3859 0.6534; 0.1577 0.3819 0.9013; 0.1486 0.6298 0.1422; 0.1013 0.6316 0.3917; 0.1488 0.6310 0.6403; 0.1017 0.6282 0.8902; 0.0934 0.8826 0.1515; 0.1559 0.8840 0.4037; 0.0931 0.8860 0.6528; 0.1566 0.8837 0.9015; 0.4000 0.1178 0.1413; 0.3514 0.1217 0.3914; 0.3976 0.1200 0.6421; 0.3515 0.1181 0.8916; 0.3432 0.3632 0.1520; 0.4053 0.3682 0.4007; 0.3423 0.3661 0.6520; 0.4076 0.3650 0.9027; 0.4001 0.6172 0.1422; 0.3520 0.6206 0.3925; 0.3982 0.6192 0.6417; 0.3518 0.6177 0.8913; 0.3441 0.8636 0.1533; 0.4059 0.8667 0.4012; 0.3430 0.8662 0.6523; 0.4080 0.8658 0.9024; 0.6493 0.1319 0.1408; 0.6015 0.1315 0.3906; 0.6484 0.1329 0.6417; 0.6015 0.1329 0.8909; 0.5925 0.3845 0.1522; 0.6551 0.3842 0.4038; 0.5915 0.3866 0.6536; 0.6578 0.3862 0.9031; 0.6485 0.6323 0.1410; 0.6012 0.6317 0.3916; 0.6482 0.6325 0.6409; 0.6012 0.6326 0.8910; 0.5930 0.8855 0.1526; 0.6569 0.8839 0.4017; 0.5933 0.8852 0.6538; 0.6582 0.8865 0.9034; 0.8985 0.1183 0.1415; 0.8507 0.1184 0.3921; 0.8985 0.1190 0.6414; 0.8513 0.1178 0.8916; 0.8435 0.3666 0.1505; 0.9049 0.3668 0.4029; 0.8416 0.3648 0.6536; 0.9071 0.3633 0.9026; 0.8986 0.6206 0.1412; 0.8519 0.6200 0.3918; 0.8977 0.6185 0.6411; 0.8502 0.6184 0.8912; 0.8430 0.8659 0.1527; 0.9068 0.8658 0.4020; 0.8428 0.8671 0.6511; 0.9070 0.8651 0.9037"}}, "run_times": ["tighter r²SCAN+rVV10 relaxations of the phases in our DFT code, 5 runs (96 atoms): 62 to 140 s each on 8 vCPUs (Intel Xeon).", "one route's r²SCAN+rVV10 relaxations and elastic bands in our DFT code, with starts and steps from PET-MAD, 3 runs (96 atoms): 734 to 813 s each on 4 vCPUs (AMD EPYC).", "a search for paths with PET-MAD, and its r²SCAN+rVV10 saddles in our DFT code (96 atoms): 1,374 s on 8 vCPUs (AMD EPYC).", "a search for paths with PET-MAD, and its r²SCAN+rVV10 saddles in our DFT code (96 atoms): 931 s on 16 vCPUs (AMD EPYC).", "r²SCAN+rVV10 single points in our DFT code, with a search for lower electronic states and Bader charges (96 atoms): 1,273 s on 8 vCPUs (AMD EPYC).", "the phases, bands and saddle relaxed again in r²SCAN, in our DFT code, with steps from PET-MAD (96 atoms): 1,996 s on 4 vCPUs (AMD EPYC).", "tighter r²SCAN relaxations of the phases in our DFT code (96 atoms): 680 s on 8 vCPUs (Intel Xeon).", "r²SCAN single points in our DFT code, with a search for lower electronic states (96 atoms): 529 s on 8 vCPUs (AMD EPYC).", "the phases, bands and saddle relaxed again in PBEsol, in our DFT code, with steps from PET-MAD (96 atoms): 1,335 s on 4 vCPUs (AMD EPYC).", "tighter PBEsol relaxations of the phases in our DFT code (96 atoms): 221 s on 8 vCPUs (Intel Xeon).", "PBEsol single points in our DFT code, with a search for lower electronic states (96 atoms): 133 s on 8 vCPUs (AMD EPYC).", "the phases, bands and saddle relaxed again in LDA, in our DFT code, with steps from PET-MAD (96 atoms): 1,673 s on 4 vCPUs (AMD EPYC).", "tighter LDA relaxations of the phases in our DFT code (96 atoms): 398 s on 8 vCPUs (Intel Xeon).", "LDA single points in our DFT code, with a search for lower electronic states (96 atoms): 120 s on 8 vCPUs (AMD EPYC).", "HSE06 single points in our DFT code, with a search for lower electronic states (96 atoms): 88 s on one H200.", "r²SCAN+rVV10 single points in our DFT code, with a search for lower electronic states and Berry phases (96 atoms): 1,975 s on 8 vCPUs (AMD EPYC).", "r²SCAN single points in our DFT code, with a search for lower electronic states and Berry phases (96 atoms): 1,377 s on 8 vCPUs (AMD EPYC).", "PBEsol single points in our DFT code, with a search for lower electronic states and Berry phases (96 atoms): 426 s on 8 vCPUs (AMD EPYC).", "LDA single points in our DFT code, with a search for lower electronic states and Berry phases (96 atoms): 382 s on 8 vCPUs (AMD EPYC).", "one route's r²SCAN+rVV10 relaxations and elastic bands in our DFT code, with starts and steps from PET-MAD (96 atoms): 1,187 s on 8 vCPUs (Intel Xeon).", "r²SCAN+rVV10 single points in our DFT code, with a search for lower electronic states (96 atoms): 87 s on 16 vCPUs (AMD EPYC).", "HSE06 single points in our DFT code, with a search for lower electronic states (96 atoms): 88 s on one H100."]}